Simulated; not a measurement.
{"formula": "MgTa4Ru5", "space_group": "P4/mmm", "property": "a calculation that gave no result", "of": {"calculation": "magnetocrystalline anisotropy", "settings": {"functional": "r2SCAN", "self-consistent": false}}, "method": {"name": "magnetocrystalline anisotropy, for the crystal as relaxed in r²SCAN", "program": "dft"}, "notes": ["The remaining notes are on the crystal's structure and ground state.", "The magnetic orders were compared without spin–orbit coupling, which is strong on Ru, and can change which is lowest."], "caution": "The crystal's structure or ground state is in some doubt; see the notes after the results.", "structure": {"cell": {"a": 3.163, "c": 15.653}, "sites": [["Mg", "1a", 0, 0, 0], ["Ta", "2g", 0, 0, 0.1952], ["Ta", "2g", 0, 0, 0.3999], ["Ru", "1d", 0.5, 0.5, 0.5], ["Ru", "2h", 0.5, 0.5, 0.1075], ["Ru", "2h", 0.5, 0.5, 0.3008]], "relaxed_in": "r²SCAN", "starting_structure": "a calculated one from the Open Quantum Materials Database"}, "ground_state": {"method": "r²SCAN", "program": "dft", "energy_above_hull_meV_per_atom": 55, "magnetic_order": "ferromagnetic", "kind_of_order_is_decided_in_this_method": false}, "notes_on_the_results": {"notes": ["The anisotropy is not settled, since the spins' response to spin–orbit coupling could not be solved.", "The remaining notes are on the crystal's structure and ground state.", "The magnetic order is undecided, since the lowest states are too close to rank with confidence. DFT often gives a metal weak moments that the real one lacks, so this one's may not be real."]}, "run_times": {"this_calculation": ["r²SCAN single point with force-theorem magnetic anisotropy, stopped by an error (10 atoms, 288 k-points, spin-polarised): 39 s on 16 vCPUs (AMD EPYC)."]}}